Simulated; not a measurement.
{"formula": "BeCN2", "space_group": "I-4m2", "property": "point defect", "of": {"defect": "interstitial Be"}, "method": {"name": "HSE06 supercell at one k-point, with the atoms held where r²SCAN left them after a search in PBEsol, and corrected for its size", "program": "VASP 6.6.1, with our DFT code for the band gap and the permittivities, and pydefect 0.10.1 for the correction"}, "notes": ["Charges from +2 to −4 were calculated, in a supercell of 80 atoms whose images lie 9.5 Å apart. There, at one mean-value k-point, away from Γ, VASP relaxed 15 defect structures with PBEsol, and then, with r²SCAN, the best at each charge that the defect held. A relaxation stops, often at its first step in the second functional, once it is predicted to gain under 4 meV more in the first or 8 meV in the second, and that gain is counted. One that runs out of steps may have up to 50 meV left. The size correction (after Kumagai and Oba) uses a static permittivity of 4.4 to 10.4 by axis.", "Each charge's spin was chosen at a k-point that splits degenerate levels, and in PBEsol unless another came close there, so a higher one may be the true one. Only its likeliest places were calculated, so a lower one may have been missed. Only the nearest neighbours are listed, so longer bonds may be left out.", "The remaining notes are on the crystal's structure and ground state.", "The gap in r²SCAN is typically 20 to 30% too narrow, by our tests."], "caution": "Some of these results are doubtful; see the notes after them.", "structure": {"cell": {"a": 2.97, "c": 8.571}, "sites": [["Be", "2a", 0, 0, 0], ["C", "2c", 0, 0.5, 0.25], ["N", "4f", 0, 0.5, 0.1076]], "relaxed_in": "r²SCAN", "starting_structure": "a calculated one from the Alexandria database"}, "values": {"host_band_gap_eV": 5.01, "stable_charges": null, "transition_levels": [{"charges": "+2/0", "above_valence_band_eV": 1.55, "below_conduction_band_eV": 3.46}, {"charges": "0/-1", "above_valence_band_eV": null, "below_conduction_band_eV": null}, {"charges": "-1/-2", "above_valence_band_eV": null, "below_conduction_band_eV": null}, {"charges": "-2/-3", "above_valence_band_eV": null, "below_conduction_band_eV": null}]}, "ground_state": {"method": "r²SCAN", "program": "our DFT code", "energy_above_hull_meV_per_atom": 57, "magnetic_order": "none"}, "notes_on_the_results": {"notes": ["VASP then ran HSE06 on seven of the defect's structures and on the perfect cell, with the atoms held. Those are the states that were stable in r²SCAN or might become so, and the hybrid hasn't tested any other charge. The valence-band top is the perfect cell's highest level, moved by r²SCAN's step from its k-point to the true top, and the gap of 5.0 eV is HSE06's by our DFT code.", "The study in r²SCAN has these doubts. At a charge of −1, but for the move of the conduction-band bottom to HSE06's, electrons are bound hardly more deeply than in the perfect crystal, if at all, and may lie on the host. So that charge isn't counted. At a charge of −3, but for the move of the conduction-band bottom to HSE06's, electrons are bound hardly more deeply than in the perfect crystal, if at all, and may lie on the host. So that charge isn't counted. Whether a charge more negative than 0 is stable isn't known, since that turns on an energy that this method can't give. The hybrid ran only on its structures, so a level beside a charge of −1 and −3 isn't settled here either.", "As the Fermi level rises through the gap, the defect's charge seems to go from +2 to 0, then −1, then −2, then −3. (+2/0) lies 1.55 eV above the valence-band top and 3.46 eV below the conduction-band bottom. It takes more than one electron at once (negative U), and there the charge +1 lies 1.04 eV higher. (0/−1) isn't settled, and came out 4.10 eV above the valence-band top and 0.91 eV below the conduction-band bottom. (−1/−2) isn't settled, and came out 4.77 eV above the valence-band top and 0.24 eV below the conduction-band bottom. (−2/−3) isn't settled, and came out 4.86 eV above the valence-band top and 0.15 eV below the conduction-band bottom.", "Counting from the valence-band top, the study from r²SCAN's energies, in the same gap, has (+2/0) at 1.60 eV; (0/−1) at 3.96 eV; (−1/−3) at 4.71 eV. Not all of that study's levels are settled.", "At a charge of +2, it has 4 N at 1.67 Å. At a charge of 0, it has 4 N at 1.65 to 1.69 Å, and 2 C atoms have moved 0.7 Å off their sites. At a charge of −1, with one unpaired electron and 79% of the atoms' spin on two N and two C, it has 4 N at 1.65 to 1.73 Å, and 2 C atoms have moved 0.7 to 0.8 Å off their sites. At a charge of −2, it has 4 N at 1.63 to 1.71 Å, and 3 C atoms have moved 0.8 Å off their sites. At a charge of −3, with one unpaired electron and 47% of the atoms' spin on two C and one N, it has 4 N at 1.62 to 1.73 Å, and 4 C atoms have moved 0.7 Å off their sites.", "That near the conduction-band bottom, and at so high a charge, (−1/−2) and (−2/−3) may not lie in the gap at all, given the error of the correction for the cell's size. At a charge of −1 or −2 or −3 the defect has more electrons than its kind usually holds. The extra electrons may be trapped on the host's atoms beside it, and no run shows whether they would be lower if trapped far away.", "HSE06 often makes so wide a gap too narrow, by a few tenths of an eV or, in the widest, by over 2 eV, so levels may lie further from one edge or both than is given, and one just inside the true gap may be missed.", "The remaining notes are on the crystal's structure and ground state.", "The crystal lies 57 meV per atom above another structure of this formula, one from our own calculations in space group Cmc2_1."], "on_the_method": {"known_error": "This sort of defect wasn't checked systematically, but donors' levels deeper than 0.1 eV were 0.3 eV from measured ones on average, and anion vacancies' 0.5 eV."}}, "run_times": {"this_property": ["Our DFT code, r²SCAN single point (4 atoms, 243 k-points): 4 s on 4 vCPUs (AMD EPYC).", "Our DFT code, HSE06 single point with band energies (4 atoms, 147 k-points, bands at 4 k-points): 41 s on 16 vCPUs (AMD EPYC).", "Our DFT code, r²SCAN single point with band energies (4 atoms, 512 k-points, bands at 4 k-points): 4 s on 4 vCPUs (AMD EPYC).", "Our DFT code, r²SCAN DFPT Γ-point phonons, permittivity and Born charges with their ground state (4 atoms, 243 k-points, further k-points of its own for the field's response): 11 s on 4 vCPUs (AMD EPYC).", "pydefect, finite-size charge corrections, 25 runs: 2 to 7 s each on 4 vCPUs, summing to 99 s.", "Its runs, timed or not, include those on the perfect crystal, and the semilocal search for the defect's structures."]}}